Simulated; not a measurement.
{"formula": "SrAl4O7", "space_group": "C2/c", "property": "vacancy", "of": {"defect": "Sr vacancy", "charge": 0}, "method": {"name": "r²SCAN supercell, relaxed in a fixed cell", "program": "dft", "known_error": "In 25 pure metals the vacancy's energy was 0.3 eV from the measured one on average and up to 1.1 eV off, and five vacancies other than O's in compounds with a gap were 0.2 to 1.1 eV too low; no alloy or metallic compound was checked, and of magnetic compounds only two oxides, whose O vacancies were 0.3 and 0.9 eV too high."}, "notes": ["It is in a supercell of 96 atoms that repeats every 10.6 Å.", "In the compound the chemical potential of Sr is at most its element's, and wherever it is lower, the vacancy costs less by as much.", "Only the neutral defect was calculated, though in a crystal with a gap a charged one may cost less.", "The remaining notes are on the crystal's structure and ground state.", "The gap in r²SCAN is typically 20 to 30% too narrow, by our tests."], "caution": "Some of these results are doubtful; see the notes after them.", "structure": {"cell": {"a": 13.059, "b": 9.03, "c": 5.549, "beta": 106.18}, "sites": [["Sr", "4e", 0, 0.1894, 0.25], ["Al", "8f", 0.1215, 0.4402, 0.7654], ["Al", "8f", 0.1685, 0.0867, 0.7942], ["O", "4e", 0, 0.475, 0.25], ["O", "8f", 0.119, 0.0377, 0.045], ["O", "8f", 0.1249, 0.259, 0.6704], ["O", "8f", 0.1903, 0.445, 0.0971]], "relaxed_in": "r²SCAN", "starting_structure": "a measured one from the Crystallography Open Database"}, "values": {"formation_energy_with_its_atom_put_in_its_element_eV": 10.68, "the_same_with_no_atom_moved_eV": 11.66, "element_as": "fcc Sr (space group Fm-3m, ferromagnetic in r²SCAN, unlike the real metal; the moments lower that metal by about 8 meV per Sr atom)", "change_of_net_moment_muB": null}, "ground_state": {"method": "r²SCAN", "program": "dft", "energy_above_hull_meV_per_atom": 13, "magnetic_order": "none"}, "notes_on_the_results": {"notes": ["Relaxing moves the nearest atoms: 7 O by 0.16 Å outwards on average.", "It has no moment. A state with 2.0 μB lies 0.35 eV lower in this cell. It was set aside, since it lies higher once each has its estimated correction for band filling. That estimate is rough for such a vacancy, so its moment is unsure. The crystal's gap in r²SCAN is 4.47 eV, and the vacancy leaves 2.0 holes in the valence band or near it. Electrons or holes crowd the band of so small a cell, and an estimate of that, 0.75 eV, has been taken off the energy. Even so, the vacancy's energy can lie 0.5 eV from a lone one's.", "Many real oxides, nitrides and halides trap a hole on one or two anions beside a cation's vacancy, and a functional without exact exchange tends to spread it. So such a vacancy's empty levels may lie much deeper in the gap, and nothing here shows that it is a shallow acceptor.", "A learned potential (PET-OMat) gave DFT its first guess, and found no other low minimum by pushing the atoms around this vacancy. Four further starting structures for DFT had a new bond between two of the vacancy's anions. Those gave no clearly lower form. Also relaxed: the same site from a starting structure with bonded anions, 3.23 eV higher (its largest move is O's 2.02 Å, its shortest new contact is O–O at 1.56 Å and its highest filled level lies about 0.4 eV above the valence band)."]}, "run_times": {"this_property": ["The learned potential PET-OMat, relaxations of a supercell with a vacancy (95 atoms, 1 defect position): 64 s on 16 vCPUs (Intel Xeon).", "r²SCAN relaxation in a fixed cell, 10 runs (5 k-points): from 24 s (96 atoms, 5 steps) to 96 s (95 atoms, spin-polarised, 7 steps) on 16 vCPUs (AMD EPYC), summing to 11 min.", "r²SCAN single point, 12 runs (95 atoms): from 20 s (5 k-points) to 82 s (5 k-points, spin-polarised) on 16 vCPUs, summing to 8.6 min.", "r²SCAN single point, 2 runs (24 atoms): 7 s (20 k-points) and 12 s (72 k-points) on 4 vCPUs (AMD EPYC).", "Together these used 5.4 vCPU-hours.", "Its runs, timed or not, include those on the perfect crystal, but not any shared ones behind its element's energy."]}}